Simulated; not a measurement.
{"formula": "Zr3Au2Ga4", "space_group": "C2/m", "property": "orbital make-up of the electronic states", "method": {"name": "r²SCAN, with Löwdin's projections of the states", "program": "our DFT code", "known_error": "In our tests on 61 crystals, our DFT code and VASP agreed within 0.05 eV on a centre and 1 point on a share nine times in ten, but another choice of orbitals often changes a share by 10 to 60% of itself, and typically moves a centre by 0.1 eV, or by 0.3 for an early metal's d and 0.7 for a metal's p."}, "notes": ["Our DFT code projects the states on free atoms' orbitals, made orthogonal by Löwdin's method, and our own script averages over energy, so counts and shares are approximate.", "A shell's centre is the mean energy of the middle 80% of its filled states, over all its element's atoms, and its marks are the means around their 10% and 90% points. Its count includes its share of the bonds, so a formally empty shell has one too.", "Energies are from the Fermi level, and states are counted down to −12 eV, or −17 for Zr 4d, Ga 4s and Ga 4p. A shell may have gaps between its marks, so its centre is a mean and needn't be a level. Weight in a distant band can pull a mark far out, and the centre too.", "Densities of states are of both spins, and are converged to about 5%, except beside narrow peaks and in dips. Those at the Fermi level are averaged over about 0.1 eV, so beside a steep edge they take in its tail.", "The rest of the states lies in shells that aren't named, such as most elements' outer s, or in no orbital, as between the atoms. Most metals' empty p shells aren't projected on, so their neighbours' counts and shares take in part of that weight.", "These states are calculated without spin–orbit coupling, which would split Au 5d."], "structure": {"cell": {"a": 10, "b": 4.369, "c": 8.238, "beta": 115.41}, "sites": [["Zr", "2a", 0, 0, 0], ["Zr", "4i", 0.3443, 0, 0.3232], ["Au", "4i", 0.3653, 0, 0.7028], ["Ga", "4i", 0.0684, 0, 0.4013], ["Ga", "4i", 0.2775, 0, 0.9468]], "relaxed_in": "r²SCAN", "starting_structure": "a calculated one from the Alexandria database"}, "values": {"filled_shells": {"Zr 4d": {"electrons_per_atom": 3.1, "centre_eV": -2.17, "lower_mark_eV": -6.5, "upper_mark_eV": -0.3}, "Au 5d": {"electrons_per_atom": 9.5, "centre_eV": -5.51, "lower_mark_eV": -6.6, "upper_mark_eV": -4.0}, "Ga 4s": {"electrons_per_atom": 1.1, "centre_eV": -7.31, "lower_mark_eV": -9.6, "upper_mark_eV": -2.9}, "Ga 4p": {"electrons_per_atom": 2.4, "centre_eV": -3.35, "lower_mark_eV": -7.4, "upper_mark_eV": -0.9}}, "states_at_the_fermi_level_per_eV_per_atom": 0.44, "mean_states_per_eV_per_atom_in_ranges_from_the_fermi_level": {"−1.5 to 0 eV": 0.56, "−0.3 to 0 eV": 0.46, "0 to 0.3 eV": 0.4, "0 to 1.5 eV": 0.46}, "shares_at_the_fermi_level_percent": {"Zr 4d": 69, "Ga 4p": 19, "Au 5d": 7, "Ga 4s": 1, "the rest": 5}, "states_at_the_fermi_level_per_eV_per_atom_of_its_element": {"Zr 4d": 0.91, "Au 5d": 0.13, "Ga 4s": 0.011, "Ga 4p": 0.19}}, "ground_state": {"method": "r²SCAN", "program": "our DFT code", "energy_above_hull_meV_per_atom": 46, "magnetic_order": "none"}, "notes_on_the_results": {"notes": ["Within 1.5 eV of the Fermi level the density of states, per eV and atom and averaged over about 0.1 eV, is highest (1.04) at the upper end of that range. Within 1.5 eV of the Fermi level it is lowest (0.21) at +0.65 eV."]}, "run_times": {"this_property": ["Our DFT code, r²SCAN single point with density of states (9 atoms, 9×9×9 k-mesh, 17×17×17 k-mesh for the density of states): 85 s on 16 vCPUs (AMD EPYC)."]}}